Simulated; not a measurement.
{"formula": "Y2NbPt3Ge4", "space_group": "P-4m2", "property": "orbital make-up of the electronic states", "method": {"name": "r²SCAN, with Löwdin's projections of the states", "program": "our DFT code", "known_error": "In our tests on 61 crystals, our DFT code and VASP agreed within 0.05 eV on a centre and 1 point on a share nine times in ten, but another choice of orbitals often changes a share by 10 to 60% of itself, and typically moves a centre by 0.1 eV, or by 0.3 for an early metal's d and 0.7 for a metal's p."}, "notes": ["Our DFT code projects the states on free atoms' orbitals, made orthogonal by Löwdin's method, and our own script averages over energy, so counts and shares are approximate.", "A shell's centre is the mean energy of the middle 80% of its filled states, over all its element's atoms, and its marks are the means around their 10% and 90% points. Its count includes its share of the bonds, so a formally empty shell has one too.", "Energies are from the Fermi level, and states are counted down to −12 eV, or −17 for Y 4d, Nb 4d, Ge 4s and Ge 4p. A shell may have gaps between its marks, so its centre is a mean and needn't be a level. Weight in a distant band can pull a mark far out, and the centre too.", "Densities of states are of both spins, and are converged to about 5%, except beside narrow peaks and in dips. Those at the Fermi level are averaged over about 0.1 eV, so beside a steep edge they take in its tail.", "The rest of the states lies in shells that aren't named, such as most elements' outer s, or in no orbital, as between the atoms. Most metals' empty p shells aren't projected on, so their neighbours' counts and shares take in part of that weight.", "The d shell of Y is wide enough to take in part of the neighbours' states, so its weight in the filled states and at the Fermi level can be too high.", "These states are calculated without spin–orbit coupling, which would split Pt 5d."], "caution": "The crystal's structure or ground state is in some doubt; see the notes after the results.", "values": {"filled_shells": {"Y 4d": {"electrons_per_atom": 2.0, "centre_eV": -2.86, "lower_mark_eV": -8.0, "upper_mark_eV": -0.5}, "Nb 4d": {"electrons_per_atom": 4.3, "centre_eV": -2.34, "lower_mark_eV": -6.2, "upper_mark_eV": -0.4}, "Pt 5d": {"electrons_per_atom": 8.9, "centre_eV": -4.2, "lower_mark_eV": -6.0, "upper_mark_eV": -2.0}, "Ge 4s": {"electrons_per_atom": 1.4, "centre_eV": -9.43, "lower_mark_eV": -11.6, "upper_mark_eV": -3.3}, "Ge 4p": {"electrons_per_atom": 2.9, "centre_eV": -3.92, "lower_mark_eV": -7.1, "upper_mark_eV": -1.0}}, "states_at_the_fermi_level_per_eV_per_atom": 0.36, "mean_states_per_eV_per_atom_in_ranges_from_the_fermi_level": {"−1.5 to 0 eV": 0.48, "−0.3 to 0 eV": 0.35, "0 to 0.3 eV": 0.46, "0 to 1.5 eV": 0.5}, "shares_at_the_fermi_level_percent": {"Nb 4d": 31, "Y 4d": 20, "Pt 5d": 19, "Ge 4p": 18, "Ge 4s": 6, "the rest": 7}, "states_at_the_fermi_level_per_eV_per_atom_of_its_element": {"Y 4d": 0.35, "Nb 4d": 1.12, "Pt 5d": 0.23, "Ge 4s": 0.051, "Ge 4p": 0.17}}, "structure": {"cell": {"a": 4.187, "c": 10.751}, "sites": [["Y", "2g", 0, 0.5, 0.2591], ["Nb", "1a", 0, 0, 0], ["Pt", "1b", 0.5, 0.5, 0], ["Pt", "2g", 0, 0.5, 0.6284], ["Ge", "1c", 0.5, 0.5, 0.5], ["Ge", "1d", 0, 0, 0.5], ["Ge", "2g", 0, 0.5, 0.8563]], "relaxed_in": "r²SCAN", "starting_structure": "a calculated one from the Alexandria database"}, "ground_state": {"method": "r²SCAN", "program": "our DFT code", "energy_above_hull_meV_per_atom": 83, "magnetic_order": "antiferromagnetic", "kind_of_order_is_decided_in_this_method": false}, "notes_on_the_results": {"notes": ["Within 1.5 eV of the Fermi level the density of states, per eV and atom and averaged over about 0.1 eV, is highest (0.68) at +0.85 eV. It stays above half of that from −0.23 to +1.23 eV. Within 1.5 eV of the Fermi level it is lowest (0.29) at +1.35 eV.", "The remaining notes are on the crystal's structure and ground state.", "The magnetic order is undecided, since the lowest states are too close to rank with confidence. Only some starts reach its moments, and DFT often gives such a metal moments that the real one lacks, so this one's may not be real.", "Spin–orbit coupling takes the ground state's density of states at the Fermi level from 0.36 to 0.43 per eV per atom."]}, "run_times": {"this_property": ["Our DFT code, r²SCAN single point with density of states (20 atoms, 243 k-points, 768-point k-mesh for the density of states, spin-polarised): 2.9 min on 16 vCPUs (AMD EPYC)."]}}